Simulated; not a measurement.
{"formula": "BaMnN2", "space_group": "Cmce", "property": "magnetic moments under pressure", "method": {"name": "r²SCAN, from cells of slightly less and more volume with the shape and atoms relaxed, at 0 K", "program": "dft", "known_error": "In our tests of r²SCAN on three strongly magnetic metals, the net moment's fall with pressure was within 12% of the measured one in two of them, but three times too small in YFe₂, and in 29 crystals whose d ln m/d ln V was 1 or more, another meta-GGA found no magnetic order in half, and typically differed by a factor of two in the rest."}, "notes": ["The remaining notes are on the crystal's structure and ground state.", "r²SCAN can give a metal moments that are too large, or that the real one lacks, and can choose the wrong order."], "caution": "Some of these results are doubtful; see the notes after them.", "values": {"log_moment_slope_with_log_volume": 0.69, "hydrostatic_bulk_modulus_GPa": 85.3}, "structure": {"cell": {"a": 5.839, "b": 11.382, "c": 7.741}, "sites": [["Ba", "8f", 0, 0.1606, 0.0634], ["Mn", "8f", 0, 0.0529, 0.6371], ["N", "8e", 0.25, 0.3985, 0.25], ["N", "8f", 0, 0.108, 0.4135]], "relaxed_in": "r²SCAN", "starting_structure": "a calculated one from the Materials Project"}, "ground_state": {"method": "r²SCAN", "program": "dft", "energy_above_hull_meV_per_atom": 0, "magnetic_order": "antiferromagnetic"}, "notes_on_the_results": {"notes": ["With 2% less and more volume (steps of 0.02 in ln V), and the shape and atoms relaxed, in the same magnetic order, the pressure changes by +1.78 and −1.63 GPa, which is a bulk modulus of 85.3 GPa. Each 1% of volume changes a by 0.30%, b by 0.46% and c by 0.25%.", "The integral of the spin density's size, which is 0.66 μB per atom, changes by −1.40% when squeezed and by +1.38% when stretched, so d ln m/d ln V is 0.69.", "Its elastic constants didn't settle whether the structure is mechanically stable, and these results are for it with its symmetry kept.", "The remaining notes are on the crystal's structure and ground state.", "Without a U, r²SCAN may turn an insulating nitride with moments into a metal: in our tests HSE06 opened a gap of over 0.3 eV in 12 of 40 such metals."]}, "run_times": {"this_property": ["r²SCAN relaxation in a fixed cell, 6 runs (32 atoms, 180 k-points, spin-polarised): from 46 s (2 steps) to 1.8 min (5 steps) on 16 vCPUs (AMD EPYC), summing to 7.2 min."]}}